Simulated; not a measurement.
{"formula": "Cs2AgNbS4", "space_group": "Fddd", "property": "orbital make-up of the electronic states", "method": {"name": "r²SCAN+rVV10, with Löwdin's projections of the states", "program": "our DFT code", "known_error": "In our tests on 61 crystals, our DFT code and VASP agreed within 0.05 eV on a centre and 1 point on a share nine times in ten, but another choice of orbitals often changes a share by 10 to 60% of itself, and typically moves a centre by 0.1 eV, or by 0.3 for an early metal's d and 0.7 for a metal's p."}, "notes": ["Our DFT code projects the states on free atoms' orbitals, made orthogonal by Löwdin's method, and our own script averages over energy, so counts and shares are approximate.", "A shell's centre is the mean energy of the middle 80% of its filled states, over all its element's atoms, and its marks are the means around their 10% and 90% points. Its count includes its share of the bonds, so a formally empty shell has one too.", "Energies are from the valence-band top, and states are counted down to −12 eV, or −17 for Cs 5p, Nb 4d and S 3p. A shell may have gaps between its marks, so its centre is a mean and needn't be a level. Weight in a distant band can pull a mark far out, and the centre too.", "The shares of the highest filled and the lowest empty state are means over any states that are degenerate with them. Those within 0.3 eV can differ, since a flatter band nearby can outweigh that state.", "The rest of the states lies in shells that aren't named, such as most elements' outer s, or in no orbital, as between the atoms. Most metals' empty p shells aren't projected on, so their neighbours' counts and shares take in part of that weight.", "The empty d shell of Cs isn't projected on, so the other atoms' shares take in part of that weight.", "These states are calculated without spin–orbit coupling, which would split Cs 5p.", "The remaining notes are on the crystal's structure and ground state.", "r²SCAN+rVV10 puts Cu's and Ag's filled d levels too high, so such a compound's gap is typically 0.6 to 1.1 eV too narrow, and can close."], "values": {"filled_shells": {"Cs 5p": {"electrons_per_atom": 6.0, "centre_eV": -7.69, "lower_mark_eV": -7.9, "upper_mark_eV": -7.5}, "Ag 4d": {"electrons_per_atom": 9.8, "centre_eV": -3.39, "lower_mark_eV": -4.2, "upper_mark_eV": -1.2}, "Nb 4d": {"electrons_per_atom": 4.0, "centre_eV": null, "lower_mark_eV": null, "upper_mark_eV": -1.7}, "S 3p": {"electrons_per_atom": 4.8, "centre_eV": -1.9, "lower_mark_eV": -3.7, "upper_mark_eV": -0.4}}, "shares_within_0.3_eV_of_the_valence_band_top_percent": {"S 3p": 80, "Ag 4d": 16, "Nb 4d": 1, "the rest": 3}, "shares_within_0.3_eV_of_the_conduction_band_bottom_percent": {"Nb 4d": 57, "S 3p": 30, "Ag 4d": 2, "the rest": 11}, "shares_of_the_highest_filled_state_percent": {"S 3p": 82, "Ag 4d": 16, "the rest": 2}, "shares_of_the_lowest_empty_state_percent": {"Nb 4d": 58, "S 3p": 23, "Ag 4d": 1, "the rest": 18}}, "structure": {"origin_choice": 2, "cell": {"a": 5.934, "b": 14.034, "c": 24.375}, "sites": [["Cs", "16g", 0.125, 0.125, 0.4453], ["Ag", "8a", 0.125, 0.125, 0.125], ["Nb", "8b", 0.125, 0.125, 0.625], ["S", "32h", 0.0924, 0.2786, 0.9297]], "relaxed_in": "r²SCAN+rVV10", "starting_structure": "a measured one from the Crystallography Open Database"}, "ground_state": {"method": "r²SCAN+rVV10", "program": "our DFT code", "energy_above_hull_meV_per_atom": 0, "magnetic_order": "none"}, "notes_on_the_results": {"notes": ["Part of Nb 4d lies far down, among the s bands, which pull its lower mark down to −8.6 eV, and can pull its centre too, which comes out at −2.79 eV, so neither is given as a value.", "The highest energy at which Cs 5p holds most of the states is −7.48 eV, and the next band begins 2.80 eV above that."]}, "run_times": {"this_property": ["Our DFT code, r²SCAN+rVV10 single point with density of states (16 atoms, 5×5×5 k-mesh, 11×11×11 k-mesh for the density of states): 70 s on 16 vCPUs (AMD EPYC)."]}}